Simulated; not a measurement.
{"formula": "C16H12FeN6S4", "space_group": "P2_1/c", "property": "plasma frequency and Fermi velocity", "method": {"name": "r²SCAN+rVV10", "program": "The DFT code and BoltzTraP2 26.3.1", "known_error": "In our tests on 28 metals, its plasma frequencies missed the measured ones by 13% in the median and were mostly too high, most of all in the magnets Fe and FeSn, at 1.7 and 2.6 times the measured."}, "notes": ["BoltzTraP2 interpolated the bands from 196 irreducible k-points. The sums over the Fermi surface are at 300 K, without spin–orbit coupling. The plasma frequency is Drude's, unscreened. All electrons are taken to have one mean free path λ, which isn't calculated. Correlations that make electrons heavier are left out.", "These are the figures of the magnetic order that is given, and can change much with that order.", "The remaining notes are on the crystal's structure and ground state.", "Without a U, r²SCAN+rVV10 can turn an insulating salt or complex with moments into a metal.", "r²SCAN+rVV10 can give a metal moments that are too large, or that the real one lacks, and can choose the wrong order."], "caution": "Some of these results are doubtful; see the notes after them.", "values": {"plasma_frequency_eV": 0.58, "rms_fermi_velocity_1e5_m_per_s": 1.05, "resistivity_times_mean_free_path_1e-16_ohm_m2": 170, "lowest_plasma_frequency_eV": 0.03, "highest_plasma_frequency_eV": 1.01, "resistivity_times_mean_free_path_along_best_axis_1e-16_ohm_m2": 57.0, "resistivity_times_mean_free_path_along_worst_axis_1e-16_ohm_m2": null, "spin_polarisation_of_current_percent": -97}, "structure": {"cell": {"a": 5.685, "b": 11.317, "c": 14.687, "beta": 94.76}, "sites": [["Fe", "2a", 0, 0, 0], ["C", "4e", 0.0476, 0.0221, 0.5404], ["C", "4e", 0.0761, 0.6605, 0.6807], ["C", "4e", 0.2571, 0.5219, 0.0909], ["C", "4e", 0.3274, 0.0293, 0.6762], ["C", "4e", 0.396, 0.6153, 0.061], ["C", "4e", 0.41, 0.153, 0.3852], ["C", "4e", 0.4776, 0.6227, 0.4451], ["C", "4e", 0.4795, 0.0127, 0.2719], ["N", "4e", 0.0285, 0.5942, 0.6201], ["N", "4e", 0.2883, 0.5897, 0.4588], ["N", "4e", 0.3516, 0.1015, 0.3037], ["H", "4e", 0.0369, 0.5955, 0.9276], ["H", "4e", 0.2094, 0.1342, 0.2639], ["H", "4e", 0.2271, 0.1018, 0.7015], ["H", "4e", 0.354, 0.6593, -0.0037], ["H", "4e", 0.2965, 0.2237, 0.405], ["H", "4e", 0.421, 0.5204, 0.7049], ["S", "4e", 0.1429, 0.7485, 0.766], ["S", "4e", 0.2599, 0.1689, 0.0752]], "relaxed_in": "r²SCAN+rVV10", "starting_structure": "a measured one from the Crystallography Open Database"}, "ground_state": {"method": "r²SCAN+rVV10", "program": "dft", "energy_above_hull_meV_per_atom": 243, "magnetic_order": "ferromagnetic", "kind_of_order_is_decided_in_this_method": false}, "notes_on_the_results": {"notes": ["The plasma frequency is 1.01 eV along a, 0.04 normal to the ab plane and 0.03 along b, with a root mean square of 0.58.", "The resistivity times λ is 57.0 × 10⁻¹⁶ Ω m² along a, 23000 normal to the ab plane and 29000 along b, with a harmonic mean of 170. A product of over 999 isn't given as a value, since it is only rough, and the k-mesh's noise can make it far too low.", "The mean plasma frequency is 0.07 eV for the majority spin and 0.58 eV for the minority spin, which add in squares. In these sums the two spins have 0.01 and 0.14 states per eV and atom, with root-mean-square velocities of 0.61 and 1.07 × 10⁵ m/s. With one relaxation time, the current's spin polarisation is 97%, in favour of the minority spin.", "A plasma frequency under 0.2 eV may be mostly the k-mesh's noise.", "Its free electrons move almost only along one direction. Such a metal often opens a gap by a Peierls distortion, which needs a larger cell or less symmetry than the relaxation allows.", "The remaining notes are on the crystal's structure and ground state.", "The magnetic order is undecided, since the lowest states are too close to rank with confidence.", "The ground state's Fermi level lies about 0.4 eV above a gap of about 0.8 eV, with 2 electrons between them for every 78 atoms, and about 1.0 eV below a gap of about 0.6 eV, with 8 holes between them for every 78 atoms."]}, "run_times": {"this_property": ["r²SCAN+rVV10 single point with band energies, 5 runs (78 atoms, 108 k-points, spin-polarised): from 2.9 min (bands at 78 k-points) to 5.1 min (bands at 320 k-points) on 16 vCPUs (AMD EPYC), summing to 19 min.", "BoltzTraP2, band interpolation and Boltzmann transport, 3 runs (78 atoms, 6 bands): from 2 s (30 irreducible k-points) to 2 s (196 irreducible k-points) on 4 vCPUs (AMD EPYC), summing to 6 s.", "Together these used 5.1 vCPU-hours."]}}